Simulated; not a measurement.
{"case": "B in place of Ga or In at the interface of In₀.₂₅Ga₀.₇₅As on GaAs(001)", "method": "The results below are calculated by density functional theory, and not measured. Each follows the name of its functional. The learned potential PET-MAD relaxed 109 starting structures. From its lowest, r²SCAN in our DFT code (PAW, 500 eV, Gaussian smearing of 0.1 eV) relaxed 10 to 0.02 eV/Å on a shifted 3×3 k-mesh, and gave the listed sites' values on 5×5. The cell keeps the clean superlattice's size. HSE06, also in our DFT code, ran on the whole cell at r²SCAN's structures. Its value is its difference from r²SCAN on 2×2, added to r²SCAN's. Taking that on 2×2 with another shift instead moves the energies and shifts that are given by up to 0.01 eV. Band edges are the bulk crystal's in the same functional, placed in the cell by the potential at its atoms. For the lower density, only each region's lowest site, and any undistorted rival of a distorted one, were relaxed again by r²SCAN in a wider cell, with spin where they had it and values on 3×3. The meshes leave a change of under about 0.03 eV between the densities unresolved. A site has spin only where a moment is given. Nothing has spin–orbit coupling.", "check_against_measurements": "Eight partition energies, of B, P and As between Si or Ge and SiGe and of Be and Zn at junctions on GaAs and InP, were compared with values worked out from measured concentrations, after scaling to the measured alloy where that differed. r²SCAN had the preferred side right in all eight and missed them by 0.05 eV (root mean square), and HSE06 by 0.07 eV, against 0.12 eV for guessing no preference. Arsenic was tested only against Ge, and the values on Si are means over two ordered alloys, of which that with 25% Ge gave P no preference. No measurement tested the segregation energies to the interface itself, the shifts, the offsets, any interstitial, any other dopant or host, or any other sort of junction.", "numerical_checks": "In 13 cases at such junctions, r²SCAN single points in VASP came within 0.02 eV of our DFT code's for one segregation energy each and any shift, and a finer k-mesh moved those by up to 0.02 eV. A longer search found no lower site for that energy. In eight more, with Li, Na, Cu, Br, Tl, Pb, Sc and Cd, r²SCAN in VASP came within 0.03 eV.", "limits": "This is one ordered interface at 0 K, with one dopant atom in each cell. It has no steps, dislocations, vacancies, clusters or second phases, which can dominate a real sample, and nothing tests whether so much of the dopant would dissolve.", "interface": "Calculated figures here are r²SCAN's, unless another method is named. The cell is a coherent (001) superlattice of 28 Å of GaAs and 29 Å of In₀.₂₅Ga₀.₇₅As, in the zinc-blende structure, at r²SCAN's lattice constant of GaAs (a = 5.667 Å). The In₀.₂₅Ga₀.₇₅As is compressed by 2.0% in the plane. The In₀.₂₅Ga₀.₇₅As is an ordered stand-in for the random alloy, in which every As has one In and three Ga neighbours. Its cation planes are alternately half In and pure Ga, and the boundary is taken at the plane of Ga before the first with In. The atoms and the period were relaxed in r²SCAN from the ideal lattice's sites. No intermixed or stepped interface was tried, and there are no dislocations.", "definitions": "The segregation energy is that of the cell with B on the lowest site found at the interface, less that with it on the lowest found in one side's interior, both in place of Ga or In. It is negative where the dopant prefers the interface, which reaches from about 3.5 Å under the boundary to 3.7 Å over it. The boundary is the height at which GaAs, below, meets In₀.₂₅Ga₀.₇₅As. The energies in sites count from that lowest site at the interface. Every cell is neutral and has one dopant, so in an interior too the dopants form a sheet. Its carriers can pass to the other side, 1 to 2 nm away, so that reference isn't a bulk crystal's at a set Fermi level. The shift is the rise that the dopant gives to the bands of In₀.₂₅Ga₀.₇₅As against those of GaAs, from the electrostatic potential at each side's deep atoms, followed along its slope to the boundary. Only one of the cell's two interfaces is doped. An offset is the edge of In₀.₂₅Ga₀.₇₅As less that of GaAs. Sites that replace different atoms are compared at the chemical potentials that the crystals GaAs and InGa₃As₄ set. It wasn't tried in place of As or as an interstitial, where it may lie lower.", "dopant_density_in_1e14_per_cm2": 1.56, "segregation_energy_eV": {"from the interior of GaAs": {"r2SCAN": -0.08, "HSE06": -0.08}, "from the interior of In₀.₂₅Ga₀.₇₅As": {"r2SCAN": 0.0, "HSE06": 0.03}}, "band_offset_shift_eV": {"r2SCAN": 0.0, "HSE06": 0.0}, "lowest_site_at_the_interface": {"relaxed_in": "r2SCAN", "place": "the third atomic layer of GaAs", "sort": "in place of Ga", "height_over_the_boundary_A": -2.8, "neighbours": "4 As at 2.17 to 2.18 Å", "replaces_atom": 69}, "partition_energy_eV": {"inside In₀.₂₅Ga₀.₇₅As less inside GaAs": {"r2SCAN": -0.08, "HSE06": -0.11}}, "band_offsets_eV": {"r2SCAN": {"clean": {"valence": 0.11, "conduction": -0.23}, "doped": {"valence": 0.11, "conduction": -0.23}}, "HSE06": {"clean": {"valence": 0.12, "conduction": -0.25}, "doped": {"valence": 0.12, "conduction": -0.25}}}, "at_a_lower_density_in_r2SCAN": {"dopant_density_in_1e14_per_cm2": 0.78, "segregation_energy_eV": {"from the interior of GaAs": -0.07, "from the interior of In₀.₂₅Ga₀.₇₅As": 0.12}, "band_offset_shift_eV": 0.0, "neighbours_at_the_interface": "4 As at 2.16 to 2.17 Å"}, "sites": [{"relaxed_in": "r2SCAN", "place": "the interior of GaAs", "sort": "in place of Ga", "height_over_the_boundary_A": -14.2, "neighbours": "4 As at 2.18 to 2.19 Å", "replaces_atom": 37, "counts_as_the_interface": false, "energy_eV": {"r2SCAN": 0.08, "HSE06": 0.08}}, {"relaxed_in": "r2SCAN", "place": "the seventh atomic layer of GaAs", "sort": "in place of Ga", "height_over_the_boundary_A": -8.5, "neighbours": "4 As at 2.18 Å", "replaces_atom": 53, "counts_as_the_interface": false, "energy_eV": {"r2SCAN": 0.07}}, {"relaxed_in": "r2SCAN", "place": "the third atomic layer of GaAs", "sort": "in place of Ga", "height_over_the_boundary_A": -2.8, "neighbours": "4 As at 2.17 to 2.18 Å", "replaces_atom": 69, "counts_as_the_interface": true, "energy_eV": {"r2SCAN": 0.0, "HSE06": 0.0}, "band_offset_shift_eV": {"r2SCAN": 0.0, "HSE06": 0.0}}, {"relaxed_in": "r2SCAN", "place": "the first atomic layer of GaAs", "sort": "in place of Ga", "height_over_the_boundary_A": 0.0, "neighbours": "4 As at 2.18 Å", "replaces_atom": 77, "counts_as_the_interface": true, "energy_eV": {"r2SCAN": 0.09}, "band_offset_shift_eV": {"r2SCAN": 0.0}}, {"relaxed_in": "r2SCAN", "place": "the second atomic layer of In₀.₂₅Ga₀.₇₅As", "sort": "in place of In", "height_over_the_boundary_A": 2.9, "neighbours": "4 As at 2.18 to 2.19 Å", "replaces_atom": 85, "counts_as_the_interface": true, "energy_eV": {"r2SCAN": 0.1}, "band_offset_shift_eV": {"r2SCAN": 0.0}}, {"relaxed_in": "r2SCAN", "place": "the second atomic layer of In₀.₂₅Ga₀.₇₅As", "sort": "in place of Ga", "height_over_the_boundary_A": 2.9, "neighbours": "4 As at 2.16 to 2.17 Å", "replaces_atom": 87, "counts_as_the_interface": true, "energy_eV": {"r2SCAN": 0.01, "HSE06": 0.0}, "band_offset_shift_eV": {"r2SCAN": 0.0, "HSE06": 0.0}}, {"relaxed_in": "r2SCAN", "place": "the interior of In₀.₂₅Ga₀.₇₅As", "sort": "in place of Ga", "height_over_the_boundary_A": 14.7, "neighbours": "4 As at 2.17 Å", "replaces_atom": 119, "counts_as_the_interface": false, "energy_eV": {"r2SCAN": 0.08}}, {"relaxed_in": "r2SCAN", "place": "the interior of In₀.₂₅Ga₀.₇₅As", "sort": "in place of In", "height_over_the_boundary_A": 14.7, "neighbours": "4 As at 2.18 Å", "replaces_atom": 117, "counts_as_the_interface": false, "energy_eV": {"r2SCAN": 0.0, "HSE06": -0.03}}], "change_in_an_electrons_potential_energy": {"about": "In r²SCAN, with the dopant on that lowest site: the median over the other atoms in slices of 4 Å, against the deep atoms of GaAs.", "height_over_the_boundary_A": [-26, -22, -18, -14, -10, -6, -2, 1, 6, 10, 14, 18, 22, 26, 29], "eV": [0.0, 0.0, 0.0, 0.0, 0.0, 0.01, -0.03, 0.0, 0.0, 0.0, 0.0, 0.0, 0.0, 0.0, 0.0]}, "structures": {"about": "Cartesian positions in Å, both relaxed in r²SCAN. The doped one has the lowest site at the interface, and began from PET-MAD's relaxed structure. Atoms count from 1.", "cell": [[8.0147, 0.0, 0.0], [0.0, 8.0147, 0.0], [0.0, 0.0, 57.7388]], "boundary_z": 27.62, "clean": ["As 4.007 2.028 0.699", "As -0.001 6.035 0.699", "As 4.007 5.987 0.699", "As -0.001 1.980 0.699", "Ga -0.001 0.000 2.137", "Ga 4.007 4.008 2.137", "Ga 4.007 0.000 2.095", "Ga -0.001 4.007 2.095", "As 2.012 0.000 3.533", "As 6.020 4.007 3.533", "As 6.001 0.000 3.533", "As 1.994 4.007 3.533", "Ga 2.003 2.004 4.950", "Ga 6.010 6.011 4.950", "Ga 2.003 6.011 4.950", "Ga 6.011 2.004 4.950", "As 4.007 2.006 6.367", "As 0.000 6.014 6.367", "As 4.007 6.008 6.367", "As 0.000 2.001 6.367", "Ga 0.000 0.000 7.786", "Ga 4.007 4.007 7.786", "Ga 4.007 0.000 7.781", "Ga -0.001 4.007 7.781", "As 2.004 0.000 9.200", "As 6.011 4.007 9.201", "As 6.010 0.000 9.201", "As 2.002 4.007 9.201", "Ga 2.003 2.003 10.618", "Ga 6.010 6.011 10.617", "Ga 2.003 6.011 10.617", "Ga 6.011 2.004 10.618", "As 4.007 2.003 12.034", "As 0.000 6.011 12.034", "As 4.007 6.010 12.034", "As 0.000 2.003 12.034", "Ga 0.000 0.000 13.451", "Ga 4.007 4.007 13.451", "Ga 4.007 -0.001 13.451", "Ga 0.000 4.007 13.451", "As 2.003 -0.001 14.868", "As 6.010 4.007 14.868", "As 6.011 0.000 14.868", "As 2.004 4.007 14.868", "Ga 2.003 2.003 16.285", "Ga 6.011 6.011 16.285", "Ga 2.003 6.010 16.285", "Ga 6.011 2.003 16.285", "As 4.007 2.002 17.702", "As 0.000 6.009 17.702", "As 4.007 6.011 17.702", "As 0.000 2.004 17.702", "Ga 0.000 -0.001 19.116", "Ga 4.007 4.007 19.117", "Ga 4.007 -0.001 19.121", "Ga 0.000 4.006 19.121", "As 2.001 -0.001 20.536", "As 6.008 4.007 20.536", "As 6.013 -0.001 20.536", "As 2.006 4.006 20.536", "Ga 2.003 2.003 21.953", "Ga 6.011 6.010 21.953", "Ga 2.003 6.010 21.952", "Ga 6.010 2.003 21.953", "As 4.007 1.994 23.369", "As -0.001 6.001 23.369", "As 4.007 6.020 23.369", "As -0.001 2.012 23.369", "Ga -0.001 -0.001 24.765", "Ga 4.007 4.007 24.765", "Ga 4.006 0.000 24.808", "Ga -0.001 4.007 24.808", "As 1.979 0.000 26.203", "As 5.986 4.007 26.203", "As 6.034 -0.001 26.203", "As 2.027 4.007 26.203", "Ga 2.003 2.003 27.622", "Ga 6.010 6.011 27.622", "Ga 2.002 6.011 27.622", "Ga 6.010 2.003 27.622", "As 4.006 1.900 29.031", "As -0.001 5.907 29.031", "As 4.006 6.116 29.031", "As -0.001 2.108 29.031", "In -0.002 0.000 30.529", "In 4.005 4.008 30.529", "Ga 4.006 0.001 30.583", "Ga -0.002 4.008 30.583", "As 2.067 0.001 32.084", "As 6.074 4.008 32.084", "As 5.945 0.001 32.084", "As 1.937 4.008 32.084", "Ga 2.002 2.005 33.498", "Ga 6.009 6.012 33.498", "Ga 2.002 6.012 33.497", "Ga 6.009 2.004 33.498", "As 4.006 1.923 34.911", "As -0.002 5.930 34.911", "As 4.005 6.093 34.911", "As -0.002 2.086 34.911", "In -0.001 0.001 36.434", "In 4.006 4.009 36.435", "Ga 4.006 0.001 36.441", "Ga -0.002 4.008 36.442", "As 2.079 0.001 37.966", "As 6.086 4.008 37.966", "As 5.934 0.001 37.965", "As 1.926 4.008 37.966", "Ga 2.003 2.005 39.379", "Ga 6.010 6.012 39.380", "Ga 2.002 6.012 39.379", "Ga 6.010 2.004 39.379", "As 4.006 1.927 40.793", "As -0.001 5.934 40.793", "As 4.006 6.090 40.793", "As -0.001 2.083 40.793", "In 0.000 0.001 42.320", "In 4.008 4.008 42.320", "Ga 4.007 0.001 42.320", "Ga 0.000 4.008 42.320", "As 2.081 0.001 43.848", "As 6.089 4.008 43.848", "As 5.933 0.001 43.847", "As 1.925 4.008 43.847", "Ga 2.003 2.005 45.261", "Ga 6.011 6.012 45.262", "Ga 2.003 6.012 45.261", "Ga 6.010 2.004 45.261", "As 4.007 1.928 46.675", "As 0.000 5.936 46.675", "As 4.007 6.088 46.675", "As 0.000 2.080 46.675", "In 0.000 0.001 48.206", "In 4.008 4.008 48.207", "Ga 4.007 0.001 48.199", "Ga 0.000 4.008 48.199", "As 2.085 0.001 49.730", "As 6.093 4.008 49.730", "As 5.930 0.000 49.729", "As 1.923 4.008 49.730", "Ga 2.004 2.004 51.143", "Ga 6.011 6.012 51.143", "Ga 2.004 6.011 51.143", "Ga 6.011 2.004 51.143", "As 4.007 1.939 52.557", "As 0.000 5.947 52.557", "As 4.007 6.076 52.557", "As 0.000 2.068 52.557", "In 0.000 0.000 54.111", "In 4.007 4.007 54.112", "Ga 4.007 0.000 54.058", "Ga 0.000 4.007 54.058", "As 2.108 0.000 55.610", "As 6.115 4.007 55.610", "As 5.906 0.000 55.609", "As 1.899 4.008 55.610", "Ga 2.003 2.004 57.019", "Ga 6.011 6.011 57.019", "Ga 2.003 6.011 57.019", "Ga 6.010 2.004 57.019"], "doped": ["As 4.006 2.031 0.717", "As -0.002 6.039 0.717", "As 4.006 5.992 0.717", "As -0.002 1.984 0.717", "Ga -0.002 0.004 2.161", "Ga 4.006 4.011 2.160", "Ga 4.006 0.004 2.118", "Ga -0.002 4.012 2.117", "As 2.011 0.004 3.561", "As 6.018 4.012 3.561", "As 6.000 0.004 3.561", "As 1.993 4.012 3.561", "Ga 2.002 2.009 4.983", "Ga 6.009 6.015 4.983", "Ga 2.002 6.015 4.983", "Ga 6.009 2.009 4.983", "As 4.006 2.012 6.406", "As -0.002 6.018 6.404", "As 4.006 6.012 6.406", "As -0.002 2.006 6.404", "Ga -0.002 0.005 7.827", "Ga 4.006 4.012 7.832", "Ga 4.006 0.005 7.824", "Ga -0.002 4.012 7.825", "As 2.002 0.005 9.247", "As 6.012 4.012 9.251", "As 6.009 0.005 9.247", "As 1.999 4.012 9.251", "Ga 2.000 2.006 10.671", "Ga 6.011 6.018 10.671", "Ga 2.000 6.018 10.671", "Ga 6.011 2.006 10.671", "As 4.005 2.005 12.090", "As -0.002 6.020 12.097", "As 4.006 6.018 12.090", "As -0.002 2.003 12.097", "Ga -0.002 0.004 13.530", "Ga 4.005 4.012 13.505", "Ga 4.005 0.004 13.516", "Ga -0.002 4.011 13.511", "As 2.010 0.003 14.948", "As 6.006 4.011 14.927", "As 6.001 0.003 14.948", "As 2.005 4.011 14.927", "Ga 2.010 2.018 16.360", "Ga 6.001 6.003 16.360", "Ga 2.010 6.003 16.360", "Ga 6.001 2.018 16.360", "As 4.005 2.029 17.799", "As -0.002 6.002 17.765", "As 4.006 5.986 17.800", "As -0.002 2.015 17.765", "Ga -0.002 0.001 19.162", "Ga 4.006 4.006 19.281", "Ga 4.005 0.000 19.175", "Ga -0.002 4.008 19.198", "As 1.995 -0.001 20.576", "As 6.056 4.005 20.677", "As 6.015 -0.002 20.576", "As 1.955 4.006 20.676", "Ga 1.955 1.954 22.049", "Ga 6.054 6.059 22.049", "Ga 1.956 6.059 22.047", "Ga 6.053 1.952 22.048", "As 4.004 1.988 23.386", "As -0.003 6.204 23.556", "As 4.005 6.017 23.386", "As -0.003 1.800 23.556", "B -0.001 -0.007 24.783", "Ga 4.006 4.002 24.765", "Ga 4.005 -0.005 24.794", "Ga -0.002 4.001 24.822", "As 1.779 -0.008 26.031", "As 5.986 4.001 26.188", "As 6.232 -0.007 26.030", "As 2.024 4.000 26.188", "Ga 1.951 1.955 27.532", "Ga 6.059 6.046 27.531", "Ga 1.951 6.044 27.533", "Ga 6.060 1.956 27.532", "As 4.005 1.842 28.892", "As -0.003 5.899 28.995", "As 4.005 6.157 28.893", "As -0.002 2.099 28.996", "In 0.000 -0.009 30.486", "In 4.007 3.998 30.356", "Ga 4.007 -0.007 30.505", "Ga -0.001 4.000 30.540", "As 2.078 -0.006 32.021", "As 6.040 4.002 31.990", "As 5.936 -0.005 32.021", "As 1.973 4.001 31.989", "Ga 2.016 2.005 33.425", "Ga 5.999 5.998 33.425", "Ga 2.017 5.997 33.425", "Ga 5.998 2.006 33.425", "As 4.007 1.920 34.855", "As 0.001 5.917 34.830", "As 4.008 6.085 34.856", "As 0.000 2.088 34.830", "In 0.000 -0.005 36.353", "In 4.007 4.002 36.384", "Ga 4.007 -0.004 36.386", "Ga 0.000 4.003 36.377", "As 2.072 -0.003 37.905", "As 6.090 4.005 37.911", "As 5.942 -0.003 37.905", "As 1.924 4.004 37.911", "Ga 2.000 1.999 39.327", "Ga 6.013 6.010 39.327", "Ga 2.000 6.010 39.327", "Ga 6.014 1.999 39.327", "As 4.007 1.922 40.743", "As -0.001 5.932 40.749", "As 4.007 6.088 40.743", "As -0.001 2.078 40.749", "In -0.001 -0.002 42.282", "In 4.006 4.005 42.275", "Ga 4.006 -0.002 42.278", "Ga -0.001 4.005 42.281", "As 2.081 -0.001 43.812", "As 6.086 4.007 43.811", "As 5.931 -0.001 43.813", "As 1.926 4.007 43.811", "Ga 2.003 2.003 45.231", "Ga 6.009 6.010 45.231", "Ga 2.003 6.010 45.231", "Ga 6.009 2.003 45.231", "As 4.006 1.928 46.650", "As -0.001 5.935 46.649", "As 4.006 6.086 46.651", "As -0.001 2.079 46.649", "In -0.001 0.000 48.185", "In 4.006 4.007 48.187", "Ga 4.006 0.000 48.180", "Ga -0.001 4.007 48.179", "As 2.083 0.001 49.715", "As 6.091 4.009 49.716", "As 5.929 0.001 49.715", "As 1.921 4.009 49.716", "Ga 2.002 2.005 51.134", "Ga 6.010 6.012 51.134", "Ga 2.002 6.013 51.134", "Ga 6.010 2.005 51.134", "As 4.006 1.942 52.553", "As -0.001 5.949 52.553", "As 4.006 6.077 52.553", "As -0.001 2.070 52.554", "In -0.002 0.002 54.113", "In 4.006 4.009 54.113", "Ga 4.006 0.002 54.060", "Ga -0.002 4.010 54.060", "As 2.106 0.004 55.616", "As 6.114 4.011 55.617", "As 5.905 0.004 55.617", "As 1.898 4.011 55.617", "Ga 2.002 2.007 57.031", "Ga 6.009 6.015 57.031", "Ga 2.002 6.015 57.031", "Ga 6.009 2.007 57.031"]}, "run_times": ["r²SCAN relaxation in our DFT code, 11 runs (160 atoms): 259 to 476 s each on 16 vCPUs (AMD EPYC).", "search of the dopant's sites with the learned potential PET-MAD (160 atoms): 279 s on 16 vCPUs (AMD EPYC).", "r²SCAN single point in our DFT code, 12 runs (2 to 160 atoms): 5 to 148 s each on 16 vCPUs (AMD EPYC).", "r²SCAN single point in our DFT code, 13 runs (160 to 320 atoms): 167 to 586 s each on 32 vCPUs (AMD EPYC).", "HSE06 single point in our DFT code, 10 runs (160 atoms): 175 to 228 s each on 32 vCPUs (AMD EPYC).", "HSE06 single point in our DFT code, 2 runs (2 to 8 atoms): 9 to 22 s each on 16 vCPUs (AMD EPYC).", "r²SCAN relaxation in our DFT code, 4 runs (320 atoms): 176 to 567 s each on 32 vCPUs (AMD EPYC).", "r²SCAN band edges of a bulk crystal in our DFT code, 4 runs (2 to 8 atoms): 2 to 16 s each on 16 vCPUs (AMD EPYC).", "HSE06 band edges of a bulk crystal in our DFT code, 2 runs (2 to 8 atoms): 8 to 35 s each on 16 vCPUs (AMD EPYC)."]}